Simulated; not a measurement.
{"formula": "Sc8P3Te3Se", "space_group": "R-3m", "property": "optical response and colour of a metal", "method": {"name": "r²SCAN", "program": "dft", "known_error": "In our tests on 21 metals, its reflectance near 633 nm missed the measured one by 4 percentage points in the median, but by 19 to 28 in copper, TiN and AuAl₂, and in an earlier test by 38 in VN."}, "notes": ["The spectrum is that of independent particles, without local fields or spin–orbit coupling. The free electrons' damping isn't calculated, but taken as 0.1 eV. The transitions between bands are smeared by 0.1 eV, and their lifetimes, which would smooth peaks and dips, are left out.", "A reflectance is a flat surface's at normal incidence, and the colour is that of its mirror reflection in daylight. They and ε are means over polarisations. The film is free-standing and has that mean ε, and the sunlight is AM1.5G. The sphere is far smaller than the wavelength, and a value for a range is a mean over photon energy. The dip is the lowest clear local minimum from 390 to 750 nm, and its place is only rough.", "The lowest plasmon is taken as the first energy at which ε₁ rises through zero with an ε₂ under 2, or under 5 if that zero is sharp. The strongest peak of energy loss can lie far higher. Over 8 eV ε₁ often grazes zero, so the plasmon can be many eV wide, and another zero could have counted. Its energy hasn't been tested against measurement."], "structure": {"cell": {"a": 7.731, "c": 19.702}, "sites": [["Sc", "6c", 0, 0, 0.2341], ["Sc", "18h", 0.1582, 0.8418, 0.0945], ["P", "9d", 0.5, 0, 0.5], ["Te", "9e", 0.5, 0, 0], ["Se", "3b", 0, 0, 0.5]], "relaxed_in": "r²SCAN", "starting_structure": "a calculated one from the Alexandria database"}, "values": {"unscreened_plasma_energy_of_free_electrons_eV": 2.29, "least_unscreened_plasma_energy_over_polarisations_eV": 1.36, "polarisation_of_plasmon_and_onset": "across c", "lowest_plasmon_eV": 16.98, "interband_onset_eV": null, "reflectance_percent": {"450 nm": 31, "550 nm": 31, "633 nm": 34, "650 nm": 34}, "permittivity_at_633_nm": {"ε1": 4.2, "ε2": 8.9}, "dip_in_reflectance": {"wavelength_nm": 480, "reflectance_percent": 30}, "interband_ε2": {"0.5 eV": 37, "0.75 eV": 19, "1 eV": 12, "1.25 eV": 8.6, "1.5 eV": 7.9, "2 eV": 8.5, "3 eV": 9.2, "5 eV": 8.2}, "colour_CIELAB": {"L*": 63, "a*": 3, "b*": 0, "C*": 3}, "sunlight_absorbed_by_an_opaque_piece_percent": 59, "daylight_through_a_10_nm_film_percent": 47, "width_of_hyperbolic_range_eV": 0.0, "absorption_of_a_small_sphere_in_water_um2_per_um3": {"400 to 700 nm": 15, "700 to 1350 nm": 11}, "mean_interband_ε2_from_800_to_2500_nm": 14}, "ground_state": {"method": "r²SCAN", "program": "dft", "energy_above_hull_meV_per_atom": 78, "magnetic_order": "none"}, "notes_on_the_results": {"notes": ["The free electrons' plasma energy is 2.29 eV (2.6 across c and 1.4 along c). The plasmon is given for light polarised across c, where the crystal conducts best. That polarisation's ε₁ first rises through zero at 1.49 eV, but with an ε₂ of 6.2 that is too damped to count as a plasmon. The lowest zero that is sharp, or has little loss, is the plasmon at 16.98 eV.", "Up to 8 eV, the mean ε₂ of the transitions between bands has a local peak of 10 at 4.1 eV. For light polarised across c, the ε₂ of the transitions between bands is already over 1 at 0.3 eV, the lowest energy that is looked at, so no onset is given. A clear window, in which it stays under 1 just above the plasmon, is looked for only where the plasmon lies under 5 eV.", "At 633 nm, depending on the polarisation, it reflects 32% across c and 38% along c, a contrast of 6 points.", "Between 0.5 and 5 eV, a small sphere of it in water absorbs with its most prominent peak at 1.40 eV, where its cross-section for each volume is 16 μm² per μm³ and ε is −1.7 + 6.7i for the polarisation that absorbs most. By 5 eV that cross-section has risen further, to 52. The sphere's plasmon needs ε₁ near −3.5 and a small ε₂.", "From 0.50 eV to 1.48 eV, ε₁ is negative for one polarisation and positive for another, and that is the widest of several such stretches. But to count as hyperbolic it has to be larger in size than ε₂ in both, and no such range is 0.05 eV wide. Within that stretch it comes nearest at 1.14 eV, where ε is −7.2 + 8.2i across c and 9.3 + 11i along c."]}, "run_times": {"this_property": ["r²SCAN single point with independent-particle optics (15 atoms, 6×6×6 k-mesh, 220 bands, k·p interpolation between the k-points): 5.0 min on 4 vCPUs (Intel Xeon)."]}}